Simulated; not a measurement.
{"formula": "Ti6Pb2O", "space_group": "P-3m1", "property": "vacancy", "of": {"defect": "O vacancy", "charge": 0}, "method": {"name": "r²SCAN supercell, relaxed in a fixed cell", "program": "dft", "known_error": "In 25 pure metals the vacancy's energy was 0.3 eV from the measured one on average and up to 1.1 eV off, and O's in twelve oxides 0.8 eV and up to 1.9; no alloy or metallic compound was checked, and of magnetic compounds only two oxides, whose O vacancies were 0.3 and 0.9 eV too high."}, "notes": ["The values leave out spin–orbit coupling."], "caution": "Some of these results are doubtful; see the notes after them.", "values": {"formation_energy_with_its_atom_put_in_its_element_eV": null, "element_as": null, "change_of_net_moment_muB": null}, "structure": {"cell": {"a": 5.992, "c": 4.808}, "sites": [["Ti", "6i", 0.1612, 0.8388, 0.2655], ["Pb", "2d", "1/3", "2/3", 0.7626], ["O", "1a", 0, 0, 0]], "relaxed_in": "r²SCAN", "starting_structure": "a calculated one from the Open Quantum Materials Database"}, "ground_state": {"method": "r²SCAN", "program": "dft", "energy_above_hull_meV_per_atom": 0, "magnetic_order": "antiferromagnetic", "kind_of_order_is_decided_in_this_method": false}, "notes_on_the_results": {"notes": ["Those differ slightly, which adds to the error of any difference between the runs, and can by itself fail a check.", "Its energy isn't settled. It changes the moments of atoms over 5.0 Å away by up to 0.8 μB, so the supercell has left the crystal's magnetic state. In a supercell of 54 atoms that repeats every 9.6 Å, the calculation gave 5.71 eV for the vacancy, against O₂ molecules. The cell's net moment changed by 2.93 μB. A lone vacancy's energy in this crystal may be very different, so nothing here counts as a value. A learned potential (PET-OMat) gave DFT its first guess.", "The remaining notes are on the crystal's structure and ground state.", "The magnetic order is undecided, since the lowest states are too close to rank with confidence. DFT often gives a metal weak moments that the real one lacks, so this one's may not be real.", "In its magnetic order, a distortion strains the crystal by up to 0.4% and shifts atoms by up to 0.03 Å, which is averaged out in the structure that is given."]}, "run_times": {"this_property": ["The learned potential PET-OMat, relaxations of a supercell with a vacancy (53 atoms, 1 defect position): 26 s on 16 vCPUs (AMD EPYC).", "r²SCAN relaxation in a fixed cell, with its SCF unconverged (53 atoms, 16 k-points, spin-polarised): 19 min on 16 vCPUs (AMD EPYC).", "r²SCAN relaxation in a fixed cell (53 atoms, 16 k-points, spin-polarised, 6 steps): 73 min on 32 vCPUs (AMD EPYC).", "r²SCAN single point, 3 runs (spin-polarised): from 69 s (9 atoms, 1,080 k-points) to 10 min (53 atoms, 180 k-points) on 16 vCPUs (AMD EPYC), summing to 13 min.", "r²SCAN single point (9 atoms, 96 k-points, spin-polarised): 28 s on 4 vCPUs (AMD EPYC).", "r²SCAN relaxation in a fixed cell (54 atoms, 16 k-points, spin-polarised, 4 steps): 5.1 min on 16 vCPUs (AMD EPYC).", "Together these used 49 vCPU-hours.", "Its runs, timed or not, include those on the perfect crystal, but not any shared ones behind its element's energy."]}}